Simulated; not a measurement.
{"formula": "CePaN2", "space_group": "R-3m", "property": "optical response and colour of a metal", "method": {"name": "r²SCAN", "program": "dft", "known_error": "In our tests on 21 metals, its reflectance near 633 nm missed the measured one by 4 percentage points in the median, but by 19 to 28 in copper, TiN and AuAl₂, and in an earlier test by 38 in VN."}, "notes": ["The spectrum is that of independent particles, without local fields or spin–orbit coupling. The free electrons' damping isn't calculated, but taken as 0.1 eV. The transitions between bands are smeared by 0.1 eV, and their lifetimes, which would smooth peaks and dips, are left out.", "A reflectance is a flat surface's at normal incidence, and the colour is that of its mirror reflection in daylight. They and ε are means over polarisations. The film is free-standing and has that mean ε, and the sunlight is AM1.5G. The sphere is far smaller than the wavelength, and a value for a range is a mean over photon energy. The dip is the lowest clear local minimum from 390 to 750 nm, and its place is only rough.", "These are the figures of the magnetic order that is given, and can change much with that order. The plasma energy and colour can be far off if the moments are false. Correlation, which makes the electrons of a narrow f band heavier, is left out, so the real plasma energies are probably lower. r²SCAN misplaces the f levels of Ce and Pa, so the transitions from or to them are unreliable.", "The lowest plasmon is taken as the first energy at which ε₁ rises through zero with an ε₂ under 2, or under 5 if that zero is sharp. The strongest peak of energy loss can lie far higher. Over 8 eV ε₁ often grazes zero, so the plasmon can be many eV wide, and another zero could have counted. Its energy hasn't been tested against measurement.", "The remaining notes are on the crystal's structure and ground state.", "Few compounds of Pa have been made, so a missing competing phase is likelier than usual.", "r²SCAN leaves the 4f electron of trivalent Ce at the Fermi level, which can make an insulator a metal. A partly filled 4f shell has several states in r²SCAN, and a calculation can end in one that is up to 0.1 eV per atom above the lowest.", "DFT can miss strong correlation in the 5f bands of protactinium, so the real states at the Fermi level may be quite different.", "r²SCAN can give a metal moments that are too large, or that the real one lacks, and can choose the wrong order."], "structure": {"cell": {"a": 3.554, "c": 17.335}, "sites": [["Ce", "3a", 0, 0, 0], ["Pa", "3b", 0, 0, 0.5], ["N", "6c", 0, 0, 0.2391]], "relaxed_in": "r²SCAN", "starting_structure": "a calculated one, made by putting other elements into a structure from the Materials Project or the Crystallography Open Database and relaxing it with the learned potential PET-OMat"}, "values": {"unscreened_plasma_energy_of_free_electrons_eV": 3.16, "polarisation_of_plasmon_and_onset": "along c", "lowest_plasmon_eV": 12.48, "interband_onset_eV": null, "reflectance_percent": {"450 nm": 24, "550 nm": 27, "633 nm": 38, "650 nm": 42}, "permittivity_at_633_nm": {"ε1": -0.76, "ε2": 6.7}, "dip_in_reflectance": {"wavelength_nm": 480, "reflectance_percent": 24}, "interband_ε2": {"0.5 eV": 63, "0.75 eV": 29, "1 eV": 22, "1.25 eV": 17, "1.5 eV": 12, "2 eV": 6.4, "3 eV": 5.1, "5 eV": 6.6}, "plasmonic_quality_−ε1/ε2_at_633_nm": 0.11, "colour_CIELAB": {"L*": 61, "a*": 8, "b*": 7, "C*": 11}, "sunlight_absorbed_by_an_opaque_piece_percent": 53, "daylight_through_a_10_nm_film_percent": 56, "width_of_hyperbolic_range_eV": null, "absorption_of_a_small_sphere_in_water_um2_per_um3": {"400 to 700 nm": 20, "700 to 1350 nm": 9.9}, "mean_interband_ε2_from_800_to_2500_nm": 25}, "ground_state": {"method": "r²SCAN", "program": "dft", "energy_above_hull_meV_per_atom": 0, "magnetic_order": "antiferromagnetic"}, "notes_on_the_results": {"notes": ["The free electrons' plasma energy is 3.16 eV (3.1 across c and 3.2 along c). The plasmon is given for light polarised along c, where the crystal conducts best. That polarisation's ε₁ first rises through zero at 2.02 eV, but with an ε₂ of 7.0 that is too damped to count as a plasmon. The lowest zero that is sharp, or has little loss, is the plasmon at 12.48 eV.", "Up to 8 eV, the mean ε₂ of the transitions between bands has a local peak of 13 at 3.7 eV. For light polarised along c, the ε₂ of the transitions between bands is already over 1 at 0.3 eV, the lowest energy that is looked at, so no onset is given. A clear window, in which it stays under 1 just above the plasmon, is looked for only where the plasmon lies under 5 eV.", "Between 0.5 and 5 eV, a small sphere of it in water absorbs with its most prominent peak at 1.93 eV, where its cross-section for each volume is 27 μm² per μm³ and ε is −1.3 + 6.5i for the polarisation that absorbs most. By 5 eV that cross-section has risen further, to 46. The sphere's plasmon needs ε₁ near −3.5 and a small ε₂.", "From 1.98 eV to 2.05 eV, ε₁ is negative for one polarisation and positive for another. But to count as hyperbolic it has to be larger in size than ε₂ in both, and no such range is 0.05 eV wide. Within that stretch it comes nearest at 2.02 eV, where ε is −0.03 + 6.1i across c and 0.01 + 7.0i along c.", "The order of its spins splits polarisations that the structure makes alike, so its contrast between polarisations and any hyperbolic range may owe something to that order, and aren't given as values."]}, "run_times": {"this_property": ["r²SCAN single point with independent-particle optics (8 atoms, 2,000 k-points, 87 empty bands, k·p interpolation between the k-points, spin-polarised): 1.8 h on 16 vCPUs (Intel Xeon)."]}}